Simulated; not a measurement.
{"material": "amorphous Si₀.₈La₀.₂O₁.₁₆N₀.₅ on GaN", "family": "amorphous insulators on GaN and silicon carbide", "design": {"channel": "GaN", "host": "Si", "guest": "La", "share": 0.2, "nitrogen": 0.3}, "what": "band alignment of amorphous Si₀.₈La₀.₂O₁.₁₆N₀.₅ on GaN(0001)", "method": "The line-up is the mean of 10 stacks in r²SCAN, and the insulator's edges are the median of 6 vibrating cells in dielectric-dependent PBE0. All were quenched with the learned potential PET-MAD. The channel's edges are HSE06's, with spin–orbit coupling. The code is our DFT code, but for the channel's lattice and spin–orbit shift and the permittivity, which are VASP's. The interfaces are abrupt, with no interlayer. A stack has a gap if r²SCAN gives it over 0.3 eV at its one k-point. The others are averaged in, and the barriers are unsound if they are the majority. The optical permittivity is from r²SCAN in VASP.", "check_against_measurements": {"summary": "Barriers for holes were compared with 18 photoemission values from three groups, mostly of simple oxides on GaN. A change of insulator within one group's values was 0.63 eV off, against 1.03 eV for predicting no change, but among the metal oxides alone it was hardly better than predicting no change. Barriers for electrons failed the same check (1.6 eV off, no better than no change), and oxynitrides, the interface's own dipole and the other properties are unchecked.", "properties": {"barrier for holes": {"bar": "missed, with an error in a change of 0.63 eV, where 0.5 was allowed and predicting no change gives 1.03", "least_change_taken_as_resolved": "0.65 eV"}}, "failed": {"barrier for electrons": "an error in a change of 1.63 eV, against a bar of 0.50 and 1.60 for predicting no change"}}, "known_limit": "Against 12 measured cases on GaN and SiC, ten of this method's conduction edges were within about 0.8 eV, as often high as low. MgO's was about 3 eV too low, and that of an oxide of Al and Ti 1.5 eV too high. So a change in the barrier for electrons between insulators was no better than predicting none.", "caveats": ["By our own rule, a cell is partly crystallised if its cations' strongest Bragg peak is over half a perfect crystal's. Glassy ones have 0.15 to 0.4 of it, and some lie between.", "The hybrid's gaps of these glasses can miss those of real films by about 2 eV either way. Silica's is 9.9 eV against a measured 8.9 (Afanas'ev and Stesmans, 2000), and MgO's barriers on GaN are 2.3 eV for holes and 0.1 for electrons, against a measured 1.2 and 2.8 (Supardan and colleagues, 2019)."], "against_photoemission": "This very pair wasn't compared. In the check's SiO₂ on GaN, the barrier for holes is within 0.1 eV of the median of 2 series of measurements (whose values span 1.2 eV). Nitrogen moves the valence edge, and this design may miss by another amount.", "percent_of_stacks_with_a_gap": 90.0, "channel_gap_ev": 3.154, "values": {"electron_barrier_ev": 2.637, "hole_barrier_ev": 0.285, "insulator_gap_ev": 6.076, "density_g_cm3": 3.367, "optical_permittivity": 3.015}, "standard_errors_of_sampling": {"electron_barrier_ev": 0.151, "hole_barrier_ev": 0.121, "insulator_gap_ev": 0.171, "density_g_cm3": 0.046, "optical_permittivity": 0.04}, "partly_crystallised_but_counted_with_the_rest": {"stacks": "0 of 10", "cells_of_the_glass": "0 of 6"}, "definitions": "The barrier for holes is the channel's valence edge less the insulator's, and that for electrons is the insulator's conduction edge less the channel's. By our own rule, the glass's valence edge passes over one filled level for every 20 anions, which in oxides usually puts it 0.2 to 0.7 eV under the highest, and with nitrogen can put it further. Its conduction edge passes over up to as many empty levels that are spread over fewer than ten atoms.", "run_times": ["r²SCAN and HSE06 on the channel's crystal in our DFT code (4 atoms): 11 s on 16 vCPUs (Intel Xeon).", "melt, quench and vibrations of the glass with PET-MAD, 6 runs (114 atoms): 2,198 to 2,307 s each on 4 vCPUs (AMD EPYC).", "r²SCAN relaxation of the glass in our DFT code, 6 runs (114 atoms): 199 to 964 s each on 16 vCPUs (AMD EPYC, Intel Xeon).", "levels of the glass in our DFT code, once with HSE06 and twice with dielectric-dependent PBE0, 6 runs (114 atoms): 216 to 518 s each on 16 vCPUs (AMD EPYC, Intel Xeon).", "melt and quench of the insulator on the channel with PET-MAD, 10 runs (295 atoms): 745 to 1,909 s each on 16 vCPUs (AMD EPYC, Intel Xeon).", "r²SCAN relaxation of the stack in our DFT code, 10 runs (385 atoms): 384 to 1,201 s each on 16 vCPUs (AMD EPYC, Intel Xeon)."]}